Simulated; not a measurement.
{"formula": "In4AsP3", "space_group": "P-43m", "property": "point defect", "of": {"defect": "N on P's site"}, "method": {"name": "HSE06 supercell at one k-point, with the atoms relaxed from where r²SCAN+rVV10 left them after a search in PBEsol, and corrected for its size, with r²SCAN+rVV10's changes of energy in a larger supercell of 96 atoms", "program": "VASP 6.6.1, with our DFT code for the band gap and the permittivities, and pydefect 0.10.1 for the correction", "known_error": "This sort of defect wasn't checked systematically, but donors' levels deeper than 0.1 eV were 0.3 eV from measured ones on average, and anion vacancies' 0.5 eV; those tests had no larger supercell and no relaxation in the hybrid."}, "notes": ["Charges from +2 to −2 were calculated, in a supercell of 48 atoms whose images lie 10.3 Å apart. There, at one mean-value k-point, away from Γ, VASP relaxed 13 defect structures with PBEsol, and then, with r²SCAN+rVV10, the best at each charge that the defect held. A relaxation stops, often at its first step in the second functional, once it is predicted to gain under 4 meV more in the first or 8 meV in the second, and that gain is counted. One that runs out of steps may have up to 50 meV left. The size correction (after Kumagai and Oba) uses a static permittivity of 13.1.", "An electron that might trap itself beside it wasn't sought. Only the nearest neighbours are listed, so longer bonds may be left out."], "caution": "The crystal's structure or ground state is in some doubt; see the notes after the results.", "values": {"host_band_gap_eV": 1.14, "stable_charges": [0], "transition_levels": []}, "structure": {"cell": {"a": 5.934}, "sites": [["In", "4e", 0.2539, 0.2539, 0.2539], ["As", "1a", 0, 0, 0], ["P", "3c", 0, 0.5, 0.5]], "relaxed_in": "r²SCAN+rVV10", "starting_structure": "an ordered model of a disordered alloy, made by putting other elements into a structure from the Materials Project or the Crystallography Open Database and relaxing it with the learned potential PET-OMat"}, "ground_state": {"method": "r²SCAN+rVV10", "program": "our DFT code", "energy_above_hull_meV_per_atom": 4, "magnetic_order": "none"}, "notes_on_the_results": {"notes": ["VASP then relaxed the perfect cell and five of the defect's structures in HSE06, on the same lattice but without dispersion forces. The perfect cell's atoms hardly moved. The valence-band top is the perfect cell's highest level, moved by r²SCAN's step from its k-point to the true top, and the gap of 1.1 eV is HSE06's by our DFT code.", "With r²SCAN+rVV10, VASP also relaxed the states that are stable or nearly so in a larger supercell, of 96 atoms whose images lie 14.5 Å apart, and corrected them likewise. That changed their energies by +0.02 eV at 0. HSE06 wasn't run in that cell, and its energies at those charges are given the same changes.", "The defect is neutral at every Fermi level, with no level found in the gap. No positive state was found to be stable in the gap. No negative state was found to be stable in the gap.", "Counting from the valence-band top, the study from r²SCAN+rVV10's energies, in the same gap, has no level in the gap.", "At a charge of 0, it has 4 In at 2.25 Å, where P had 4 In at 2.56 Å.", "The defect's own relaxation in HSE06 gained 0.01 eV at +2, 0.04 eV at +1, 0.00 eV at 0, 0.00 eV at −1 and 0.01 eV at −2.", "The remaining notes are on the crystal's structure and ground state.", "At its size, the gap in r²SCAN+rVV10 is typically 20 to 40% too narrow, by our tests, and can be under half the real one."]}, "run_times": {"this_property": ["Our DFT code, r²SCAN single point, 2 runs (8 atoms): 5 s (54 k-points) and 9 s (256 k-points) on 4 vCPUs (AMD EPYC).", "Our DFT code, r²SCAN single point with band energies, 3 runs (8 atoms): from 7 s (108 k-points, bands at 3 k-points) to 14 s (108 k-points, bands at 51 k-points) on 4 vCPUs (AMD EPYC), summing to 28 s.", "Our DFT code, HSE06 single point (8 atoms, 5×5×5 k-mesh): 20 s on 16 vCPUs (AMD EPYC).", "Our DFT code, r²SCAN DFPT Γ-point phonons, permittivity and Born charges with their ground state (8 atoms, 108 k-points, 108-point k-mesh for the density and further k-points of its own for the field's response): 34 s on 16 vCPUs (AMD EPYC).", "pydefect, finite-size charge corrections, 19 runs: 2 to 4 s each on 4 vCPUs, summing to 52 s.", "Its runs, timed or not, include those on the perfect crystal, and the semilocal search for the defect's structures."]}}